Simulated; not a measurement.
{"formula": "WMoS4", "space_group": "Amm2", "property": "band gap under pressure", "method": {"name": "r²SCAN+rVV10, from cells of slightly less and more volume with the shape and atoms relaxed, at 0 K", "program": "dft", "known_error": "In our tests of r²SCAN on nine mostly stiff crystals without moments, the gap's dE/d ln V was on average 1.0 eV from the measured one and its dE/dP 7 meV per GPa, though a soft crystal's error per GPa can be many times that."}, "notes": ["Its molecules, chains or layers are only weakly bound to one another, so the modulus, and any slope per GPa, is rough.", "The slopes leave out spin–orbit coupling, which can change them.", "The remaining notes are on the crystal's structure and ground state.", "The gap in r²SCAN+rVV10 is typically 20 to 30% too narrow, by our tests."], "caution": "Some of these results are doubtful; see the notes after them.", "structure": {"cell": {"a": 3.179, "b": 12.642, "c": 5.488}, "sites": [["W", "2a", 0, 0, 0], ["Mo", "2b", 0.5, 0, 0.4978], ["S", "4d", 0, 0.1233, 0.3319], ["S", "4e", 0.5, 0.1231, 0.8329]], "relaxed_in": "r²SCAN+rVV10", "starting_structure": "a calculated one from the Open Quantum Materials Database"}, "values": {"gap_slope_with_pressure_meV_per_GPa": null, "gap_slope_with_log_volume_eV": null, "least_direct_gap_slope_with_log_volume_eV": 0.11, "hydrostatic_bulk_modulus_GPa": 36.9}, "ground_state": {"method": "r²SCAN+rVV10", "program": "dft", "energy_above_hull_meV_per_atom": 3, "band_gap_eV": 1.11, "band_gap_with_spin_orbit_eV": 1.07, "magnetic_order": "none"}, "notes_on_the_results": {"notes": ["With 2% less and more volume (steps of 0.02 in ln V), and the shape and atoms relaxed, the pressure changes by +0.84 and −0.63 GPa, which is a bulk modulus of 36.9 GPa. Each 1% of volume changes a by 0.07%, b by 0.83% and c by 0.11%.", "The r²SCAN+rVV10 gap changes by −62 meV when squeezed and by +53 meV when stretched. Those make no single slope. The squeezed side alone gives a dE/d ln V of 3.11 eV and the stretched side 2.63, and neither counts as a result.", "The least direct gap changes by −3 meV when squeezed and by +1 meV when stretched, so its dE/d ln V is 0.11 eV and its dE/dP is −3.1 meV per GPa. The two sides differ, so that slope is rough.", "In this method a strain lowers the structure's energy, so it is mechanically unstable, and these results are for it with its symmetry kept.", "A slope of under 1 eV in the volume is within the method's error, so even its sign is unsure.", "The remaining notes are on the crystal's structure and ground state.", "The crystal's relaxation moved far from the starting structure."]}, "run_times": {"this_property": ["r²SCAN+rVV10 relaxation in a fixed cell, 6 runs (6 atoms, 324 k-points): from 6 s (3 steps) to 11 s (5 steps) on 16 vCPUs (AMD EPYC), summing to 51 s.", "r²SCAN+rVV10 single point with band energies, 3 runs (6 atoms, 105 k-points, bands at 56 k-points): 6 s each on 4 vCPUs (AMD EPYC), summing to 18 s.", "Together these used 15 vCPU-minutes."]}}